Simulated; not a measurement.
{"formula": "RbTlMoS4", "space_group": "Cmcm", "property": "electric field gradients and quadrupole couplings", "method": {"name": "r²SCAN+rVV10", "program": "dft", "known_error": "In our tests on 74 crystals, 83 quadrupole couplings of various elements lay typically 10% from the measured ones, and within 25% four times in five, though small ones can be far off."}, "notes": ["The gradients are for atoms at rest. Vzz is the tensor's principal value of largest size. A coupling is the size of eQVzz/h, for the isotope's tabulated quadrupole moment Q (Stone, IAEA, INDC(NDS)-0833, 2021). A site's number counts its element's sites in the structure's order.", "Spin–orbit coupling is left out, which can move the gradients at and beside Tl. In our tests it moved some heavy elements' by next to nothing, and Bi's in Bi₂Se₃ by over half.", "We haven't compared a gradient at Tl with measurement, so the known error doesn't cover it.", "The remaining notes are on the crystal's structure and ground state.", "Without spin–orbit coupling, a narrow gap in r²SCAN+rVV10 of a compound of Sb, Te, Hg or Tl can be too wide as well as too narrow."], "structure": {"cell": {"a": 7.069, "b": 11.903, "c": 10.226}, "sites": [["Rb", "4c", 0, 0.2929, 0.25], ["Tl", "4a", 0, 0, 0], ["Mo", "4c", 0, 0.639, 0.25], ["S", "8f", 0, 0.2551, 0.5763], ["S", "8g", 0.2526, 0.5314, 0.25]], "relaxed_in": "r²SCAN+rVV10", "starting_structure": "a calculated one from the Alexandria database"}, "values": {"sites": {"Rb": {"Vzz_1e21_V_per_m2": -0.72, "asymmetry": 0.7, "Vzz_axis": "along b", "isotope": "87Rb", "quadrupole_coupling_size_MHz": 2.31, "highest_NQR_line_MHz": 1.25}, "Tl": {"Vzz_1e21_V_per_m2": -8.62, "asymmetry": 0.35}, "Mo": {"Vzz_1e21_V_per_m2": 0.14, "asymmetry": 0.16, "isotope": "95Mo", "quadrupole_coupling_size_MHz": 0.075, "highest_NQR_line_MHz": 0.022}, "S1": {"Vzz_1e21_V_per_m2": -1.47, "asymmetry": 0.63, "isotope": "33S", "quadrupole_coupling_size_MHz": 2.46, "highest_NQR_line_MHz": 1.31}, "S2": {"Vzz_1e21_V_per_m2": -1.18, "asymmetry": 0.78, "isotope": "33S", "quadrupole_coupling_size_MHz": 1.98, "highest_NQR_line_MHz": 1.08}}}, "ground_state": {"method": "r²SCAN+rVV10", "program": "dft", "energy_above_hull_meV_per_atom": 84, "magnetic_order": "none"}, "run_times": {"this_property": ["r²SCAN+rVV10 single point with electric field gradients (14 atoms, 96 k-points): 45 s on 4 vCPUs (Intel Xeon)."]}}